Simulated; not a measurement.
{"formula": "CsPuS2", "space_group": "R-3m", "property": "refractive index and optical absorption", "method": {"name": "r²SCAN+rVV10 by independent particles, moved to HSE06's gap, without excitons, local fields, phonons or spin–orbit coupling", "program": "dft", "known_error": "We have no test on magnets, and in our tests on 54 other crystals with direct gaps over 1.2 eV, it missed the refractive index measured below the gap by 3% on average."}, "notes": ["Spin–orbit coupling, which is left out, splits a partly filled f shell, and may change the gap and this spectrum markedly.", "The onsets share the error of HSE06's gap. We have no test on such magnets, and in our tests on four magnetic dioxides of actinides HSE06 missed the measured gap by 0.3 eV on average.", "Coordinates of k are in the reciprocal axes of the conventional cell.", "The remaining notes are on the crystal's structure and ground state.", "A partly filled 5f shell has several states in r²SCAN, and a calculation can end in one that is up to 0.1 eV per atom above the lowest, with another gap and another ranking of the magnetic orders.", "r²SCAN puts the filled 5f levels of plutonium too high and the empty ones too low, so the real gap may be much wider than r²SCAN's.", "r²SCAN+rVV10 can choose the wrong magnetic order, or give one to a crystal that really has none."], "caution": "Some of these results are doubtful; see the notes after them.", "values": {"refractive_index_at_long_wavelengths": 2.25, "electronic_permittivity": 5.08, "refractive_index_at_589_nm": 2.57, "refractive_index_at_589_nm_by_polarisation": {"across c": 2.73, "along c": 2.22}, "birefringence_at_long_wavelengths": 0.244, "birefringence_at_589_nm": 0.546, "abbe_number": null, "onset_of_direct_absorption_at_1_per_μm_eV": 2.16, "onset_above_band_gap_eV": 0.62, "onset_of_direct_absorption_at_10_per_μm_eV": 2.39, "direct_absorption_at_589_nm_per_μm": 0, "efficiency_of_an_ideal_solar_cell_0.5_μm_thick_by_direct_absorption_percent": 12.5}, "structure": {"cell": {"a": 4.18, "c": 23.95}, "sites": [["Cs", "3a", 0, 0, 0], ["Pu", "3b", 0, 0, 0.5], ["S", "6c", 0, 0, 0.228]], "relaxed_in": "r²SCAN+rVV10", "starting_structure": "a calculated one from the Alexandria database"}, "ground_state": {"method": "r²SCAN+rVV10", "program": "dft", "energy_above_hull_meV_per_atom": 0, "magnetic_order": "ferromagnetic", "kind_of_order_is_decided_in_this_method": false}, "notes_on_the_results": {"notes": ["Every transition is moved up by 1.38 eV, which makes the least direct gap 2.16 eV, as in HSE06. The band gap in HSE06 is 1.54 eV, and without phonons nothing is absorbed between the two.", "The transition across r²SCAN+rVV10's least direct gap, at the zone-boundary point k = (0.5, 0, 0.5), is forbidden or nearly so: its Kane energy 2|p|²/m is under 0.01 eV. No transition at that point up to 3.0 eV higher has a mean Kane energy of 1 eV.", "Some polarisation reaches 1 per μm at 2.16 eV, and at 2.30 eV all of them do, a spread of 0.14 eV. By axis, it is first reached at 2.16 eV across c and 2.26 eV along c.", "Up to 9 eV, the mean ε₂, smoothed by 0.1 eV, has peaks of 2.5 at 2.6 eV, 2.1 at 3.7 eV and 4.9 at 6.5 eV.", "The mean index rises by 0.1295 from 656 to 486 nm, for an Abbe number of 12.2, which doesn't count, since the crystal absorbs at or near those wavelengths.", "Sunlight (AM1.5G) offers 27.6 mA/cm² above the band gap of 1.54 eV, of which a film 500 nm thick on a mirror, with no reflection at its front, absorbs 11.1 by direct transitions. With only the radiative loss of a perfect absorber with that gap, a film's efficiency would be 12.5%. With so indirect a gap a real film also absorbs with a phonon's help, as silicon does, and could be far more efficient. That is as uncertain as the absorption near the edge.", "The shift exceeds the gap that it corrects, so the strength of the absorption near the edge is uncertain. Where that absorption is strong, the index is uncertain too, even at long wavelengths. In a magnet one shift for all transitions is crude, and those within an ion's own shell, which colour many such crystals, are missing. Its magnetic order, with its orbitals, has less symmetry than the given structure, and so adds to any difference between polarisations. Domains, or warmth, would average that part out. With Pu, spin–orbit coupling could lower the edge by anything from almost nothing to about 1.2 eV, and no value from this spectrum is corrected for that. If p, d or f levels of Pu form a band edge, spin–orbit coupling mixes them, which can brighten a weak or forbidden transition, though not one that parity forbids, and can shrink the spread between polarisations. r²SCAN+rVV10 misplaces the f levels of Pu, so the transitions from or to them are unreliable.", "The order of its spins splits polarisations that the given structure makes alike, so the spread of the onsets is unsure, and the birefringence may owe something to that order.", "The remaining notes are on the crystal's structure and ground state.", "The ground state's moments on plutonium are the spins alone, without the orbital moments that spin–orbit coupling brings. The real moments on plutonium, and their order, may be quite different, or they may vanish.", "The gap depends on the magnetic order: on the k-points of the final runs in r²SCAN+rVV10, an order with opposed spins at +7.1 meV per Pu has a gap about 0.5 eV wider than the given order's.", "A distortion to a lower symmetry strains the crystal by up to 0.7%, which is averaged out in the structure that is given."]}, "run_times": {"this_property": ["HSE06 single point with band energies, 2 runs (4 atoms, 64 k-points, bands at 7 k-points, spin-polarised): 1.8 to 12 min each on 16 vCPUs (AMD EPYC).", "PBEsol+U single point, 2 runs (4 atoms, 24 k-points, spin-polarised): 8 to 10 s each on 4 vCPUs (Intel Xeon).", "PBEsol+U search for the lowest filling of the orbitals (4 atoms, 24 k-points, spin-polarised, light settings): 38 s on 4 vCPUs (Intel Xeon).", "r²SCAN+rVV10 single point with independent-particle optics, 2 runs (4 atoms, 324 k-points, spin-polarised): 1.8 min (1 k-point for the optics, 20 empty bands) and 16 min (34 empty bands, k·p interpolation between the k-points) on 4 vCPUs (Intel Xeon).", "Together these used 5.0 vCPU-hours."]}}